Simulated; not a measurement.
{"formula": "Ra2CoB6O12", "space_group": "R-3", "property": "Bader charges", "method": {"name": "r²SCAN+U (U = 2.3 eV on Co), with Bader's analysis of the density", "program": "our DFT code", "known_error": "In our tests on over 100 crystals, our DFT code's and VASP's mean charges of an element differed by 0.01 e in the median, and by about 0.3 e at most, in perchlorates, where our DFT code's match a calculation with all the electrons."}, "notes": ["Sites are numbered by element in the order of the structure's list, and are given only where an element's atoms differ by 0.05 e or more.", "A Bader charge is not an oxidation state: in a salt it's usually smaller, and in an alloy it also counts how the atoms share the space.", "Our own script averages the atoms' charges, and gives any maximum of the density on a bond between two like atoms of a non-metal or metalloid to those atoms.", "The values leave out spin–orbit coupling.", "The remaining notes are on the crystal's structure and ground state.", "Nearly all the compounds of Ra from which the hull is built are copies of like elements' compounds, so a missing competing phase is likelier than usual.", "In our tests on oxides, the gap in r²SCAN with a U missed measured ones by 0.5 eV on average, and was about as often too wide as too narrow.", "r²SCAN+U can choose the wrong magnetic order, or give one to a crystal that really has none."], "caution": "The crystal's structure or ground state is in some doubt; see the notes after the results.", "values": {"mean_charges_e": {"Ra": 1.71, "Co": 1.48, "B": 2.41, "O": -1.61}, "charges_of_unlike_sites_e": {"O1": -1.57, "O2": -1.65}, "mean_basin_volumes_Å3": {"Ra": 26.8, "Co": 9.6, "B": 1.6, "O": 14.8}}, "structure": {"cell": {"a": 7.184, "c": 16.841}, "sites": [["Ra", "6c", 0, 0, 0.2126], ["Co", "3a", 0, 0, 0], ["B", "18f", 0.0582, 0.2222, 0.5896], ["O", "18f", 0.0128, 0.7708, 0.0787], ["O", "18f", 0.0549, 0.2127, 0.41]], "relaxed_in": "r²SCAN+U (U = 2.3 eV on Co)", "starting_structure": "a guess, made by putting other elements into another crystal's structure, with its cell estimated from like compounds, by learned potentials and a fit to DFT's volumes"}, "ground_state": {"method": "r²SCAN+U", "program": "our DFT code", "energy_above_hull_meV_per_atom": 0, "magnetic_order": "ferromagnetic", "kind_of_order_is_decided_in_this_method": false}, "notes_on_the_results": {"notes": ["The remaining notes are on the crystal's structure and ground state.", "The magnetic order is undecided, since the lowest states are too close to rank with confidence.", "The gap depends on the order: in r²SCAN+U and on the same k-points, another state, with opposed spins and no net moment, has a gap that is 0.05 eV wider."]}, "run_times": {"this_property": ["Our DFT code, r²SCAN+U single point with Bader charges (21 atoms, 180 k-points, spin-polarised): 1.8 min on 16 vCPUs (Intel Xeon)."]}}